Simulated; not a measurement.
{"formula": "Y3Cu4Zn2", "space_group": "Amm2", "property": "electric field gradients and quadrupole couplings", "method": {"name": "r²SCAN", "program": "dft", "known_error": "In our tests on 74 crystals, 83 quadrupole couplings of various elements lay typically 10% from the measured ones, and within 25% four times in five, though small ones can be far off."}, "notes": ["The gradients are for atoms at rest. Vzz is the tensor's principal value of largest size. A coupling is the size of eQVzz/h, for the isotope's tabulated quadrupole moment Q (Stone, IAEA, INDC(NDS)-0833, 2021). A site's number counts its element's sites in the structure's order."], "caution": "Some of these results are doubtful; see the notes after them.", "structure": {"cell": {"a": 3.84, "b": 12.182, "c": 7.022}, "sites": [["Y", "2a", 0, 0, 0], ["Y", "4d", 0, 0.2024, 0.3748], ["Cu", "2a", 0, 0, 0.5834], ["Cu", "2b", 0.5, 0, 0.3438], ["Cu", "4e", 0.5, 0.1673, 0.0793], ["Zn", "4e", 0.5, 0.1184, 0.7002]], "relaxed_in": "r²SCAN", "starting_structure": "a guess, made by putting other elements into another crystal's structure, and relaxing or resizing it with learned potentials"}, "values": {"sites": {"Y1": {"Vzz_1e21_V_per_m2": 0.77, "asymmetry": 0.02}, "Y2": {"Vzz_1e21_V_per_m2": -0.73, "asymmetry": 0.03}, "Cu1": {"Vzz_1e21_V_per_m2": -1.44, "asymmetry": 0.62, "Vzz_axis": "along a", "isotope": "63Cu", "quadrupole_coupling_size_MHz": 7.67, "highest_NQR_line_MHz": 4.07}, "Cu2": {"Vzz_1e21_V_per_m2": -1.35, "asymmetry": 0.1, "Vzz_axis": "along c", "isotope": "63Cu", "quadrupole_coupling_size_MHz": 7.17, "highest_NQR_line_MHz": 3.59}, "Cu3": {"Vzz_1e21_V_per_m2": 3.86, "asymmetry": 0.16, "Vzz_axis": "along a", "isotope": "63Cu", "quadrupole_coupling_size_MHz": 20.6, "highest_NQR_line_MHz": 10.3}, "Zn": {"Vzz_1e21_V_per_m2": -0.68, "asymmetry": 0.04, "isotope": "67Zn", "quadrupole_coupling_size_MHz": 2.0, "highest_NQR_line_MHz": 0.601}}}, "ground_state": {"method": "r²SCAN", "program": "dft", "energy_above_hull_meV_per_atom": 24, "magnetic_order": "none"}, "notes_on_the_results": {"notes": ["By Löwdin's projections, Cu1's d orbitals hold 9.76 electrons, and dxy + dx²−y² − (dxz + dyz)/2 − dz² is −0.01, with z along the axis of Vzz; Cu2's d orbitals hold 9.74 electrons, and dxy + dx²−y² − (dxz + dyz)/2 − dz² is 0.00, with z along the axis of Vzz; Cu3's d orbitals hold 9.70 electrons, and dxy + dx²−y² − (dxz + dyz)/2 − dz² is +0.03, with z along the axis of Vzz. These counts move charge from anions to cations, so they compare only between sites with like neighbours, and to about 0.03 electron. A positive imbalance makes Vzz more positive, but uneven p orbitals, which aren't counted, often outweigh it.", "At Y1, Y2 and Zn, a coarser mesh of k-points may change the gradient by up to a quarter, or by 0.04 × 10²¹ V/m² where it is small."]}, "run_times": {"this_property": ["r²SCAN single point with electric field gradients, 2 runs (9 atoms): 27 s (1,152 k-points) and 1.8 min (2,592 k-points) on 16 vCPUs.", "r²SCAN single point (9 atoms, 528 k-points): 58 s on 4 vCPUs (AMD EPYC).", "Together these used 39 vCPU-minutes."]}}